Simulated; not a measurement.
{"fragment": "SiH3Cl", "formula": "SiH3Cl", "covered_by": "CH3*, 6 in the cell, or 4.8 a nm²", "face": "tetragonal WSi₂(112)", "about": "Part of a network of reactions for the thermal atomic layer deposition of WSi2 on itself. The slab was cut from the crystal at rev-vdW-DF2's lattice (a = 3.226, c = 7.858 Å), and is 8.4 Å thick, with its lowest 57% of atoms held and Si outermost. In rev-vdW-DF2 it had the lowest surface energy of 19 endings of 9 low-index faces that aren't polar, each in its smallest cell, at chemical potentials midway between those of the film's equilibria with its two neighbouring solids. In rev-vdW-DF2's tests of this slab with Cl, CO and an adatom, a finer k-mesh than the energies' moved an energy of adsorption by up to 0.005 eV (0.3%), a wider cell (where the site was the same) by 0.04 eV (2.4%), and more held layers by 0.09 eV (5.5%), where the percentages are of those energies' mean size. Its outer atoms shift off their symmetric places, in patterns that lie within 0.02 eV a cell of one another. The film is taken to be this form of the crystal, though it may grow in another, or be amorphous.", "method": "Plane-wave PAW DFT in our DFT code. rev-vdW-DF2 made the structures and vibrations, from starts that learned potentials proposed, and r²SCAN+rVV10, optB88-vdW and RPBE are single points on those structures. optB88-vdW is close kin to rev-vdW-DF2, so their agreement shows little. RPBE has no dispersion, so it binds large fragments too weakly, to the slab and to each other. A star marks what is adsorbed. Energies are electronic, with no zero-point energy unless they say so. PET-MAD ran with D3 dispersion. The slab is W24Si60, with its lowest 48 atoms held, in a cell of 1.24 nm² by 27.5 Å, with a dipole correction. Its k-mesh is 2×2 shifted for structures and 3×3 for energies, which are extrapolated from a Gaussian smearing of 0.2 eV. Each energy had a search for lower electronic states. rev-vdW-DF2's also tested for a magnet, and the other methods have spin only where it found one. In a bond or a structure the slab's atoms are marked (s) and the layer's (l), and z is from the slab's highest atom under the layer alone. Atoms count as bonded within 1.22 times the sum of their covalent radii plus 0.1 Å, and hollows of different stacking aren't told apart. Wavenumbers are with the slab held still, so by the reduced mass the stretch of a bond to one of its atoms is too low, by up to about half where that atom is much the lighter. The layer is held still too, so the stretch of a heavy atom's bond to one of its light atoms can be several times too low. The layer's copies are spectators, and whatever the equation names is added to them. Every structure has that same count, which stay whole on the slab but are arranged anew, and its energy is taken against the layer alone, as its own search arranged it, which needn't be the lowest way. What is added can squeeze the spectators into the rest of a small cell, which can cost more than on a wide face at this coverage. Only a metal atom that is added, bare or in a complex, may bond to spectators, and not if one of its ligands is their like. Any other bond to one counts as another species, and so as another step. Whether such a layer would form, or last at a process's temperature, isn't tested here.", "the_layer_alone_in_rev-vdW-DF2": {"copies_by_their_bonds": {"C to 1 Si": 6}}, "known_errors": ["Against 9 binding energies of H, O and small molecules on Ru, Rh and Ir, derived from measurements, the mean absolute error was 0.33 eV (29% of the mean size) in rev-vdW-DF2, 0.49 (43%) in r²SCAN+rVV10, 0.33 (29%) in optB88-vdW and 0.29 (25%) in RPBE. In rev-vdW-DF2, all of them were too strong. RPBE's error is mostly that of NH₃ and two alkanes, which it binds too weakly or not at all. In rev-vdW-DF2, 7 differences between them of over 0.2 eV (0.61 on average) were 25% off, and 100% had the right sign. So rev-vdW-DF2 missed our pass mark (0.2 eV and 25%, with differences under 50% off and 85% right in sign). Trends between faces are barely tested. No measured case had a halogen, a precursor or a large ligand, or was on Mo or a compound.", "That check is of clean faces. Among spectators only two values were checked, water's binding among O on Ru and CO's barrier to burning among O on Rh (with 0.44 of a layer, against the measured 0.5), and the mean absolute error was 0.18 eV (20% of the mean size) in rev-vdW-DF2, 0.33 (37%) in r²SCAN+rVV10, 0.18 (21%) in optB88-vdW and 0.27 (30%) in RPBE. These are too few for a pass.", "A lower arrangement may exist. A fragment that is no step's reactant has seldom had such a start.", "Of 161 random states and tops on covered faces, a search twice as long from another seed found one lower by over 0.1 eV for 29 (18%), by 1.12 eV at most, and only a higher one for 25. It found one for 1 of the 2 that had none.", "In 14 random cases with no spin in the narrower cells, VASP's r²SCAN+rVV10 gave the saddles' heights over their two ends within 0.008 eV of this program's on average (1.0% of their mean size), and 0.04 eV at worst."], "search": "The learned potential PET-MAD relaxed 56 starts, and then 32 changes to the lowest. The starts brought the free molecule down onto the layer or into a hole in it, or took its poses from the clean face, so a lower form may lie behind a barrier. Another learned potential relaxed the lowest again. DFT relaxed 5 of the proposed structures.", "reaction": "SiH3Cl(g) → SiH3Cl*", "its_energy_eV": {"covered": {"rev-vdW-DF2": -0.23, "r²SCAN+rVV10": -0.25, "optB88-vdW": -0.31, "RPBE": 0.19, "range": "0.50 eV, 204% of their mean size (0.08 eV without RPBE)", "signs": "differ, but only by RPBE's"}, "clean": {"rev-vdW-DF2": -0.34, "r²SCAN+rVV10": -0.35, "optB88-vdW": -0.39, "RPBE": 0.14}}, "rise_from_the_clean_face_eV": {"rev-vdW-DF2": 0.11, "r²SCAN+rVV10": 0.1, "optB88-vdW": 0.08, "RPBE": 0.05, "range": "0.06 eV, of values near zero (0.03 eV without RPBE)", "signs": "agree"}, "in_rev-vdW-DF2": {"bonded": "it lies clear of the slab", "bonded_on_the_clean_face": "no bond to the slab", "bonds_to_the_slab_Å": "none, and the nearest contact is 3.36 Å", "own_bonds_Å": {"Si1–H2": 1.49, "Si1–H3": 1.49, "Si1–H4": 1.49, "Si1–Cl5": 2.07}, "bader_charge_e": -0.01, "bader_charges_e": {"Si1": 2.69, "H2": -0.65, "H3": -0.65, "H4": -0.65, "Cl5": -0.76}, "work_function_eV": {"the_layer_alone": 4.12, "with_it": 4.3}, "wavenumbers_cm-1": "20 35 43 74 85 184 517 647 665 909 922 924 2166 2187 2195", "to_the_nearest_spectators_Å": ["Si1–H(l) 3.02", "Si1–H(l) 3.23", "Si1–H(l) 3.30"], "structure_Å": "Si1 0.00 0.00 4.10; H2 1.09 0.98 4.34; H3 -1.30 0.50 4.63; H4 -0.12 -0.31 2.65; Cl5 0.48 -1.75 5.09; H(l) -1.16 2.14 2.32; H(l) 2.35 -1.34 2.33; H(l) -2.60 -0.90 2.27"}, "run_times": ["a search for a fragment's layers with the learned potential PET-MAD (156 atoms): 7,983 s on 16 vCPUs (AMD EPYC).", "anneals by molecular dynamics, and relaxations with a learned potential, and not DFT (108 atoms): 103 s on one shared H100.", "relaxations with a learned potential, and not DFT, 2 runs (108 to 113 atoms): 1 to 2 s each on one shared H100.", "rev-vdW-DF2 relaxation of a slab in our DFT code, 6 runs (108 to 113 atoms): 119 to 307 s each on 16 vCPUs (AMD EPYC, Intel Xeon).", "rev-vdW-DF2 single point on a slab in our DFT code, with a search for lower electronic states, 4 runs (108 to 113 atoms): 53 to 310 s each on 16 vCPUs (AMD EPYC, Intel Xeon).", "a search for a fragment's poses with the learned potential PET-MAD (89 atoms): 133 s on 16 vCPUs (AMD EPYC).", "a search for a fragment's poses among spectators with the learned potential PET-MAD (113 atoms): 341 s on 16 vCPUs (AMD EPYC).", "r²SCAN+rVV10 single point on a slab in our DFT code, with a search for lower electronic states, 2 runs (108 to 113 atoms): 179 to 257 s each on 16 vCPUs (Intel Xeon).", "optB88-vdW single point on a slab in our DFT code, with a search for lower electronic states, 2 runs (108 to 113 atoms): 39 to 65 s each on 16 vCPUs (AMD EPYC, Intel Xeon).", "RPBE single point on a slab in our DFT code, with a search for lower electronic states, 2 runs (108 to 113 atoms): 44 to 55 s each on 16 vCPUs (AMD EPYC, Intel Xeon).", "rev-vdW-DF2 force constants of an adsorbate by finite differences in our DFT code (113 atoms): 461 s on 16 vCPUs (Intel Xeon)."]}